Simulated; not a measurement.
{"formula": "Lu2Ge2O7", "space_group": "Fd-3m", "property": "lattice thermal conductivity", "of": {"temperature_K": 600}, "method": {"name": "the phonons' Boltzmann equation with three-phonon, four-phonon and isotope scattering, and wave-like tunnelling between branches, on forces from r²SCAN", "program": "The DFT code, phono3py 4.13 and FourPhonon 1.3, with our own scripts for the force constants", "known_error": "In our test of r²SCAN near 300 K on 7 crystals with such strongly damped phonons, it was typically a factor of 1.4 from the measured value, and mostly too low."}, "notes": ["The crystal is taken as perfectly ordered, and any mixing of its elements on one kind of site, as in a solid solution, would usually lower the conductivity, and greatly if their masses differ widely.", "The conductivity is a mean over directions, for the perfect lattice as it is at 0 K, whether or not that survives to this temperature.", "The force constants were fitted to the forces in 32 randomly displaced supercells, with Born charges found by perturbation theory with r²SCAN.", "The strongest bonds set the cubic forces' share, which says little of a loosely held atom.", "The carriers' medians are weighted by the heat that each mode carries, and that of the free path needn't be the product of the other two. These medians follow whichever modes still carry the heat, so more scattering can raise them.", "Branches are counted from the lowest at each wavevector.", "The phonons' mesh has 343 wavevectors, and a listed mode's share of the heat is that of all its equivalent wavevectors together. The modes nearest Γ also stand for the longer waves that the mesh misses, so their shares, and those of the lowest frequencies, depend on the mesh. The four-phonon rates are sampled at random, so the lifetime and share of a mode that is scattered mostly that way can be far off.", "Tunnelling between branches is in the conductivity, and is left out of the shares of the heat and of the medians.", "Wavevectors q are in the reciprocal axes of the conventional cell.", "The remaining notes are on the crystal's structure and ground state.", "The gap in r²SCAN is typically 20 to 30% too narrow, by our tests."], "caution": "Some of these results are doubtful; see the notes after them.", "structure": {"origin_choice": 2, "cell": {"a": 9.815}, "sites": [["Lu", "16c", 0, 0, 0], ["Ge", "16d", 0.5, 0.5, 0.5], ["O", "8a", 0.125, 0.125, 0.125], ["O", "48f", 0.4218, 0.125, 0.125]], "relaxed_in": "r²SCAN", "starting_structure": "a guess, made by putting other elements into another crystal's structure, and relaxing or resizing it with learned potentials"}, "values": {"conductivity_W_per_m_K": 2.5, "isotopically_pure_conductivity_W_per_m_K": 2.5, "conductivity_in_100_nm_grains_W_per_m_K": 2.2, "frequency_below_which_heat_is_carried_in_100_nm_grains_cm-1": {"50%": 94, "90%": 416}, "percent_of_heat_by_the_lowest_three_branches_in_100_nm_grains": 27, "lattice_thermal_diffusivity_mm2_per_s": 0.72, "isochoric_heat_capacity_MJ_per_m3_K": 3.54, "heat_carriers": {"median_free_path_nm": 17, "median_speed_km_per_s": 3.5, "median_lifetime_ps": 3.2, "percent_of_heat_capacity_that_carries_half_the_heat": 0.32}, "frequency_below_which_heat_is_carried_cm-1": {"50%": 65, "90%": 325}, "percent_of_heat_by_frequency_cm-1": {"0 to 100": 66, "100 to 200": 14, "200 to 300": 9, "300 to 400": 3, "400 to 500": 3, "500 to 600": 1, "over 600": 4}, "percent_of_heat_by_branch": {"1": 13, "2": 17, "3": 2, "4": 7, "5": 2, "6": 20, "7 to 66": 40}, "modes_that_carry_the_most_heat": [{"branch": 6, "at": "q = (2/7, 0, 0)", "equivalent_wavevectors": 6, "frequency_cm-1": 65, "speed_km_per_s": 6.0, "lifetime_ps": 13, "percent_of_heat": 14.1}, {"branch": 2, "at": "q = (1/7, 1/7, 1/7)", "equivalent_wavevectors": 8, "frequency_cm-1": 33, "speed_km_per_s": 3.5, "lifetime_ps": 17, "percent_of_heat": 9.5}, {"branch": 1, "at": "q = (1/7, 1/7, 1/7)", "equivalent_wavevectors": 8, "frequency_cm-1": 33, "speed_km_per_s": 3.5, "lifetime_ps": 17, "percent_of_heat": 9.5}, {"branch": 7, "at": "q = (3/7, 1/7, 1/7)", "equivalent_wavevectors": 24, "frequency_cm-1": 97, "speed_km_per_s": 4.2, "lifetime_ps": 3.3, "percent_of_heat": 5.3}, {"branch": 4, "at": "q = (1/7, 1/7, 1/7)", "equivalent_wavevectors": 8, "frequency_cm-1": 55, "speed_km_per_s": 6.2, "lifetime_ps": 3.2, "percent_of_heat": 5.3}, {"branch": 6, "at": "q = (2/7, 2/7, 0)", "equivalent_wavevectors": 12, "frequency_cm-1": 85, "speed_km_per_s": 5.0, "lifetime_ps": 3.9, "percent_of_heat": 4.9}, {"branch": 2, "at": "q = (2/7, 2/7, 0)", "equivalent_wavevectors": 12, "frequency_cm-1": 51, "speed_km_per_s": 2.8, "lifetime_ps": 11, "percent_of_heat": 4.4}, {"branch": 1, "at": "q = (2/7, 0, 0)", "equivalent_wavevectors": 6, "frequency_cm-1": 35, "speed_km_per_s": 3.3, "lifetime_ps": 5.7, "percent_of_heat": 1.9}], "heat_capacity_weighted_anharmonic_linewidth_percent_of_frequency": 6.0, "cubic_forces_at_classical_thermal_displacements_percent_of_harmonic": 17, "four_phonon_percent_of_heat_carrying_phonons_scattering": 20, "tunnelling_percent_of_conductivity": 33}, "ground_state": {"method": "r²SCAN", "program": "dft", "energy_above_hull_meV_per_atom": 0, "magnetic_order": "none"}, "notes_on_the_results": {"notes": ["The conductivity would be 24% higher without four-phonon scattering, and unchanged in the relaxation-time approximation.", "Our own correction for the longest sound waves, which phono3py's mesh samples poorly, gives 13% of the conductivity.", "The grains' walls are taken to scatter every phonon. The conductivity in grains includes 0.85 W/(m K) of tunnelling, which was calculated again with the walls' scattering added to the modes' widths.", "Tunnelling isn't calculated again for the mean values without four-phonon scattering and with one isotope of each element, but is held at 0.85 W/(m K).", "By the fitted force constants, the lowest optical mode at Γ is 52 cm⁻¹, with 100% of its kinetic energy on Lu; and the lowest mode of the waves that double the cell, at L, is 53 cm⁻¹, moving the atoms mostly across the wavevector, with 100% of its kinetic energy on Lu. A mode can be low because its atoms are heavy, so these shares needn't show which atom is held most loosely.", "At 600 K its phonons are strongly damped. Heat then also shifts their frequencies, which is left out, and can change the value by a third or more.", "A separate calculation of its harmonic spectrum, by frozen waves, found no imaginary mode at its own wavevectors."]}, "run_times": {"this_property": ["Drawing of randomly displaced supercells: 1 s on 4 vCPUs (AMD EPYC).", "r²SCAN single point, 24 runs: from 11 s (110 atoms, 2 k-points) to 43 s (110 atoms, 2×2×2 k-mesh) on 16 vCPUs (AMD EPYC), summing to 7.5 min.", "r²SCAN single point, 12 runs: from 23 s to 40 s (both of those: 66 atoms, 4 k-points) on 4 vCPUs (AMD EPYC), summing to 6.4 min.", "r²SCAN DFPT permittivity and Born charges with their ground state (22 atoms, 4×4×4 k-mesh, further k-points of its own for the field's response): 17 s on 16 vCPUs (AMD EPYC).", "phono3py and FourPhonon, phonon Boltzmann transport with three-phonon scattering and randomly sampled four-phonon processes, after a fit of force constants to given forces (22 atoms, 343 three-phonon q-points): 69 s on 16 vCPUs (Intel Xeon).", "Together these used 2.8 vCPU-hours."]}}